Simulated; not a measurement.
{"formula": "YMnNiSi2", "space_group": "I-4m2", "property": "orbital make-up of the electronic states", "method": {"name": "r²SCAN, with Löwdin's projections of the states", "program": "our DFT code", "known_error": "In our tests on 61 crystals, our DFT code and VASP agreed within 0.05 eV on a centre and 1 point on a share nine times in ten, but another choice of orbitals often changes a share by 10 to 60% of itself, and typically moves a centre by 0.1 eV, or by 0.3 for an early metal's d and 0.7 for a metal's p."}, "notes": ["Our DFT code projects the states on free atoms' orbitals, made orthogonal by Löwdin's method, and our own script averages over energy, so counts and shares are approximate.", "A shell's centre is the mean energy of the middle 80% of its filled states, over all its element's atoms, and its marks are the means around their 10% and 90% points. Its count includes its share of the bonds, so a formally empty shell has one too.", "Energies are from the Fermi level, and states are counted down to −12 eV, or −17 for Y 4d and Si 3p. A shell may have gaps between its marks, so its centre is a mean and needn't be a level. Weight in a distant band can pull a mark far out, and the centre too.", "Densities of states are of both spins, and are converged to about 5%, except beside narrow peaks and in dips. Those at the Fermi level are averaged over about 0.1 eV, so beside a steep edge they take in its tail.", "The rest of the states lies in shells that aren't named, such as most elements' outer s, or in no orbital, as between the atoms. Most metals' empty p shells aren't projected on, so their neighbours' counts and shares take in part of that weight.", "The d shell of Y is wide enough to take in part of the neighbours' states, so its weight in the filled states and at the Fermi level can be too high.", "The remaining notes are on the crystal's structure and ground state.", "r²SCAN can give a metal moments that are too large, or that the real one lacks, and can choose the wrong order."], "values": {"filled_shells": {"Y 4d": {"electrons_per_atom": 2.3, "centre_eV": -2.9, "lower_mark_eV": -8.1, "upper_mark_eV": -0.6}, "Mn 3d": {"electrons_per_atom": 5.7, "centre_eV": -3.07, "lower_mark_eV": -4.7, "upper_mark_eV": -1.1}, "Ni 3d": {"electrons_per_atom": 8.9, "centre_eV": -2.32, "lower_mark_eV": -3.7, "upper_mark_eV": -1.1}, "Si 3p": {"electrons_per_atom": 3.2, "centre_eV": -3.57, "lower_mark_eV": -6.4, "upper_mark_eV": -1.2}}, "states_at_the_fermi_level_per_eV_per_atom": 0.42, "mean_states_per_eV_per_atom_in_ranges_from_the_fermi_level": {"−1.5 to 0 eV": 0.58, "−0.3 to 0 eV": 0.33, "0 to 0.3 eV": 0.55, "0 to 1.5 eV": 0.52}, "shares_at_the_fermi_level_percent": {"Mn 3d": 28, "Ni 3d": 26, "Si 3p": 20, "Y 4d": 15, "the rest": 10}, "states_at_the_fermi_level_per_eV_per_atom_of_its_element": {"Y 4d": 0.32, "Mn 3d": 0.59, "Ni 3d": 0.55, "Si 3p": 0.21}}, "structure": {"cell": {"a": 3.963, "c": 10.072}, "sites": [["Y", "2a", 0, 0, 0], ["Mn", "2c", 0, 0.5, 0.25], ["Ni", "2d", 0, 0.5, 0.75], ["Si", "4e", 0, 0, 0.3815]], "relaxed_in": "r²SCAN", "starting_structure": "a calculated one from the Open Quantum Materials Database"}, "ground_state": {"method": "r²SCAN", "program": "our DFT code", "energy_above_hull_meV_per_atom": 13, "magnetic_order": "ferromagnetic"}, "notes_on_the_results": {"notes": ["Within 1.5 eV of the Fermi level the density of states, per eV and atom and averaged over about 0.1 eV, is highest (1.00) at −1.45 eV. Within 1.5 eV of the Fermi level it is lowest (0.33) at −0.20 eV."]}, "run_times": {"this_property": ["Our DFT code, r²SCAN single point with density of states (5 atoms, 10×10×10 k-mesh, 18×18×18 k-mesh for the density of states, spin-polarised): 35 s on 16 vCPUs (AMD EPYC)."]}}